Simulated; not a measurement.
{"formula": "Li2BaPu2O7", "space_group": "I4/mmm", "property": "band gap", "method": {"name": "HSE06, without phonons or spin–orbit coupling", "program": "dft", "known_error": "We have no test on such magnets, and in our tests on four magnetic dioxides of actinides HSE06 missed the measured gap by 0.3 eV on average."}, "notes": ["Spin–orbit coupling, which is left out, splits a partly filled f shell, and may change this gap markedly.", "Coordinates of k are in the reciprocal axes of the conventional cell.", "The remaining notes are on the crystal's structure and ground state.", "A partly filled 5f shell has several states in r²SCAN, and a calculation can end in one that is up to 0.1 eV per atom above the lowest, with another gap and another ranking of the magnetic orders.", "r²SCAN puts the filled 5f levels of plutonium too high and the empty ones too low, so the real gap may be much wider than r²SCAN's, as it was by 1.5 to 2 eV in our tests of three dioxides.", "r²SCAN can choose the wrong magnetic order, or give one to a crystal that really has none."], "caution": "The crystal's structure or ground state is in some doubt; see the notes after the results.", "structure": {"cell": {"a": 4.292, "c": 18.186}, "sites": [["Li", "4d", 0, 0.5, 0.25], ["Ba", "2a", 0, 0, 0], ["Pu", "4e", 0, 0, 0.3806], ["O", "2b", 0, 0, 0.5], ["O", "4e", 0, 0, 0.2711], ["O", "8g", 0, 0.5, 0.11]], "relaxed_in": "r²SCAN", "starting_structure": "a calculated one from the Alexandria database"}, "values": {"band_gap_eV": 2.54, "gap_type": "indirect", "valence_top_at": "zone-boundary point k = (0, 0, 1)", "conduction_bottom_at": "zone-boundary point k = (0.5, 0.5, 0)", "least_direct_gap_eV": 2.73, "least_direct_gap_at": "zone-boundary point k = (0.5, 0, 0.5)", "band_gap_with_spin_orbit_eV": null}, "ground_state": {"method": "r²SCAN", "program": "dft", "energy_above_hull_meV_per_atom": 78, "band_gap_eV": 0.97, "band_gap_with_spin_orbit_eV": 0.92, "magnetic_order": "antiferromagnetic"}, "notes_on_the_results": {"notes": ["HSE06 with spin–orbit coupling isn't set up here for magnets. The change that the coupling makes in r²SCAN would leave a gap of 2.49 eV, but what it does to this partly filled shell there needn't hold in HSE06.", "The remaining notes are on the crystal's structure and ground state.", "The ground state's moments on plutonium are the spins alone, without the orbital moments that spin–orbit coupling brings. The real moments on plutonium, and their order, may be quite different, or they may vanish.", "A distortion to a lower symmetry strains the crystal by up to 0.2% and shifts atoms by up to 0.06 Å, which is averaged out in the structure that is given."]}, "run_times": {"this_property": ["HSE06 single point with band energies, 2 runs (12 atoms, 60 k-points, bands at 3 k-points, spin-polarised): 7.7 to 9.6 min each on 16 vCPUs (Intel Xeon).", "PBEsol+U single point, 2 runs (12 atoms, 20 k-points, spin-polarised): 20 to 33 s each on 4 vCPUs (Intel Xeon).", "PBEsol+U search for the lowest filling of the orbitals (12 atoms, 20 k-points, spin-polarised, light settings): 65 s on 4 vCPUs (Intel Xeon).", "Together these used 4.7 vCPU-hours."]}}